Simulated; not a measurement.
{"material": "amorphous Hf₀.₉Al₀.₁O₁.₉₅ on monolayer WSe₂", "family": "amorphous insulators on monolayer channels", "design": {"channel": "WSe2", "host": "Hf", "guest": "Al", "share": 0.1, "nitrogen": 0}, "what": "one periodic stack of amorphous Hf₀.₉Al₀.₁O₁.₉₅ and monolayer WSe₂, with two interfaces", "formula": "Al4Hf36W12H8O82Se24", "method": "A stack is periodic, with one perfect trigonal prismatic sheet of 12 formula units between the two faces of a film of the insulator. The film was melted and quenched alone by the learned potential PET-MAD, with every mass set to 25 u, and four hydrogens on each face, which extra anions balance (two H₂O in an oxide). Restraints kept it within 21 Å, the anions apart, and each hydrogen on an anion near its face. That potential, with D3's dispersion, laid the sheet on the film and set the stack's height. Then r²SCAN+rVV10 relaxed its atoms for up to about eight steps at Γ, and r²SCAN at one other k-point lined up the sheet and the film's middle by the potentials at their atoms. The insulator's edges are medians over 6 cells of the glass alone, which PET-MAD quenched and r²SCAN relaxed. They are from PBE0 with 1/ε∞ of exact exchange, in one snapshot of PET-MAD's zero-point and 300 K vibrations. The sheet is cut from the 2H crystal, as r²SCAN+rVV10 relaxes that. Its edges are the free sheet's in HSE06, each moved as spin–orbit coupling moves r²SCAN's. The code is our DFT code, but for the crystal, the spin–orbit shifts and the glass's ε∞, which are VASP's.", "check_against_measurements": {"summary": "This method failed its check, against 20 barriers for holes by photoemission on MoS₂ and WS₂ of one or more layers. A change of insulator was 1.31 eV off (root mean square), where 0.5 was allowed and predicting no change gives 1.28. The values were 1.0 eV off, and the worst, one each of TiO₂ and ZnO, 2.5 eV. Three changes of channel on silica were 0.95 eV off, against 0.57. Six conduction edges by internal photoemission were from 0.4 eV too low to 1.4 eV too high. These figures are from before hydrogen was tethered to the anions in the melt. The channel's gap, which the barrier for electrons subtracts, is unchecked, as are the density, the permittivity and the bonds.", "properties": {}}, "caveats": ["The barriers rest on the dipoles of the film's faces, which the potential and the assumed amount of hydrogen set, and the standard errors leave that out. The potential feels no long-range field, and nothing keeps a film unpolarised. So a stack's barriers are for the film's middle, between faces whose own can differ by 2 eV. An insulator that is grown on a sheet may meet it quite differently, and its screening of the sheet's gap isn't included.", "A stack has a gap if r²SCAN gives it over 0.3 eV at its one k-point. The others are averaged in, and the mean is unsound if they are the majority.", "By our own rule, a cell is partly crystallised if its cations' strongest Bragg peak is over half a perfect crystal's. Glassy ones have 0.15 to 0.4 of it, and some lie between.", "The hybrid's gaps of these glasses can miss those of real films by about 2 eV either way. Silica's is 9.9 eV against a measured 8.9 (Afanas'ev and Stesmans, 2000).", "The quick quench leaves defects in some films, such as molecules of water, or silicon with under four anions."], "this_stack": {"electron_barrier_ev": 1.167, "hole_barrier_ev": 3.138, "r2scan_gap_at_one_k_point_ev": 2.275}, "mean_of_all_stacks": {"electron_barrier_ev": 1.352, "hole_barrier_ev": 2.952, "percent_with_a_gap": 100.0}, "partly_crystallised": false, "strongest_bragg_peak_of_the_cations": 0.357, "closest_pair_across_without_hydrogen": {"atoms": "Se–O", "angstrom": 3.07}, "hydrogens_on_no_anion": 0, "oxygens_with_two_or_more_hydrogens": 0, "quench_ps": 14.1, "structure_from_learned_potential": {"lattice_angstrom": [[11.424, 0.0, 0.0], [-5.712, 9.894, 0.0], [0.0, 0.0, 23.562]], "sites_fractional": [["W", 0.1513, 0.6681, 0.0685], ["Se", 0.8164, 0.3348, 0.9988], ["Se", 0.8163, 0.3344, 0.1401], ["W", 0.3168, 0.0018, 0.0676], ["Se", 0.9839, 0.668, 0.9993], ["Se", 0.9846, 0.6699, 0.139], ["W", 0.1494, 0.1696, 0.0677], ["Se", 0.8152, 0.8343, 0.9981], ["Se", 0.8165, 0.8344, 0.1395], ["W", 0.3164, 0.5015, 0.0685], ["Se", 0.9805, 0.1672, 0.9989], ["Se", 0.9833, 0.1677, 0.1395], ["W", 0.4829, 0.8346, 0.0685], ["Se", 0.1492, 0.5002, 0.9979], ["Se", 0.1504, 0.5019, 0.1393], ["W", 0.4825, 0.3347, 0.069], ["Se", 0.1493, 0.0019, 0.997], ["Se", 0.1496, 0.0035, 0.1367], ["W", 0.6491, 0.6677, 0.0691], ["Se", 0.3171, 0.3356, 0.9975], ["Se", 0.3155, 0.3346, 0.1393], ["W", 0.815, 0.0006, 0.0693], ["Se", 0.4835, 0.6679, 0.9979], ["Se", 0.4824, 0.6682, 0.1394], ["W", 0.6495, 0.1678, 0.0694], ["Se", 0.3168, 0.8343, 0.9973], ["Se", 0.3166, 0.8362, 0.1384], ["W", 0.8159, 0.501, 0.0696], ["Se", 0.4846, 0.1692, 0.998], ["Se", 0.4815, 0.167, 0.1393], ["W", 0.9824, 0.8356, 0.0681], ["Se", 0.6495, 0.5011, 0.9989], ["Se", 0.6492, 0.5011, 0.1399], ["W", 0.983, 0.3346, 0.0693], ["Se", 0.6499, 0.0017, 0.9983], ["Se", 0.6483, 0.0005, 0.14], ["O", 0.3848, 0.4452, 0.5991], ["Hf", 0.1535, 0.226, 0.8104], ["Hf", 0.9328, 0.9105, 0.3689], ["O", 0.4102, 0.6917, 0.5077], ["O", 0.0158, 0.2812, 0.4806], ["O", 0.7843, 0.2133, 0.5104], ["O", 0.9446, 0.7808, 0.7882], ["O", 0.207, 0.8537, 0.4915], ["O", 0.282, 0.3896, 0.4987], ["O", 0.7608, 0.723, 0.6778], ["Hf", 0.0318, 0.4472, 0.3519], ["O", 0.8166, 0.5618, 0.8819], ["Hf", 0.4832, 0.3173, 0.3589], ["O", 0.0185, 0.0079, 0.2986], ["O", 0.6589, 0.4452, 0.656], ["Hf", 0.9082, 0.5815, 0.8108], ["Hf", 0.2503, 0.0878, 0.6764], ["O", 0.7276, 0.5574, 0.7695], ["O", 0.8319, 0.1138, 0.6952], ["Hf", 0.3837, 0.5609, 0.6582], ["Hf", 0.0391, 0.5247, 0.6511], ["Hf", 0.6235, 0.6875, 0.3643], ["O", 0.3183, 0.2278, 0.417], ["O", 0.1492, 0.9102, 0.7158], ["Hf", 0.3367, 0.4832, 0.3262], ["O", 0.461, 0.5045, 0.7218], ["O", 0.34, 0.9201, 0.7813], ["Hf", 0.8392, 0.1088, 0.4516], ["O", 0.1559, 0.1638, 0.7241], ["Hf", 0.9549, 0.4301, 0.4949], ["Hf", 0.5906, 0.8449, 0.5494], ["Hf", 0.475, 0.546, 0.4865], ["O", 0.6473, 0.7112, 0.5195], ["O", 0.1993, 0.5375, 0.293], ["O", 0.5041, 0.971, 0.5345], ["O", 0.7434, 0.881, 0.3896], ["Hf", 0.2174, 0.0852, 0.3082], ["Hf", 0.3164, 0.2704, 0.5557], ["O", 0.2977, 0.2931, 0.3069], ["Hf", 0.8063, 0.679, 0.4976], ["O", 0.872, 0.306, 0.2987], ["O", 0.1019, 0.6186, 0.5302], ["Hf", 0.8375, 0.254, 0.7635], ["Hf", 0.2353, 0.0299, 0.4597], ["O", 0.7419, 0.5562, 0.5664], ["Hf", 0.1489, 0.9029, 0.8003], ["O", 0.6784, 0.0758, 0.7983], ["Hf", 0.3746, 0.5822, 0.7969], ["Hf", 0.1596, 0.2671, 0.4372], ["O", 0.9221, 0.7685, 0.4279], ["O", 0.6042, 0.0476, 0.3104], ["O", 0.2326, 0.9746, 0.5978], ["O", 0.1703, 0.0657, 0.8334], ["O", 0.81, 0.9763, 0.5136], ["O", 0.9164, 0.4133, 0.8135], ["O", 0.0387, 0.2167, 0.8747], ["O", 0.6942, 0.3988, 0.342], ["Al", 0.7941, 0.7361, 0.7519], ["Al", 0.6022, 0.3872, 0.5822], ["O", 0.799, 0.7126, 0.3322], ["O", 0.5618, 0.9114, 0.72], ["Hf", 0.1087, 0.7823, 0.5735], ["Hf", 0.4559, 0.8668, 0.3299], ["O", 0.3379, 0.6561, 0.7246], ["Hf", 0.5891, 0.1498, 0.485], ["O", 0.9198, 0.4104, 0.5807], ["Hf", 0.2624, 0.7824, 0.7125], ["O", 0.3782, 0.9735, 0.6734], ["O", 0.6104, 0.146, 0.6585], ["Hf", 0.8322, 0.5784, 0.3791], ["Hf", 0.5238, 0.076, 0.7377], ["Hf", 0.0438, 0.2234, 0.6767], ["O", 0.6948, 0.9966, 0.6045], ["O", 0.1449, 0.1114, 0.5059], ["O", 0.6559, 0.0684, 0.4225], ["O", 0.4254, 0.2321, 0.617], ["O", 0.0286, 0.274, 0.7615], ["O", 0.4164, 0.557, 0.4063], ["O", 0.5394, 0.7428, 0.6245], ["O", 0.5205, 0.7514, 0.8262], ["O", 0.4868, 0.7114, 0.3164], ["O", 0.1139, 0.5393, 0.4312], ["O", 0.9884, 0.5914, 0.3423], ["Hf", 0.2586, 0.7088, 0.4679], ["Hf", 0.9747, 0.0325, 0.5681], ["O", 0.9571, 0.1942, 0.5955], ["O", 0.3123, 0.8015, 0.2742], ["O", 0.9611, 0.6541, 0.6306], ["O", 0.2164, 0.5759, 0.8349], ["O", 0.0996, 0.7242, 0.8454], ["O", 0.9586, 0.829, 0.5466], ["Al", 0.7932, 0.6163, 0.636], ["O", 0.9906, 0.0904, 0.4121], ["O", 0.8722, 0.3088, 0.4033], ["O", 0.3242, 0.3941, 0.8204], ["O", 0.5668, 0.2343, 0.4162], ["O", 0.8866, 0.3495, 0.6842], ["O", 0.1641, 0.4353, 0.6588], ["Hf", 0.5699, 0.3903, 0.7305], ["O", 0.1533, 0.9754, 0.3812], ["O", 0.9169, 0.9685, 0.6442], ["O", 0.2142, 0.7179, 0.6304], ["Hf", 0.6938, 0.2149, 0.3551], ["O", 0.1633, 0.1687, 0.6164], ["O", 0.3618, 0.8287, 0.4035], ["O", 0.3982, 0.125, 0.5112], ["O", 0.6492, 0.581, 0.4313], ["Al", 0.625, 0.8988, 0.7883], ["O", 0.4132, 0.1917, 0.7307], ["O", 0.1585, 0.3682, 0.3695], ["O", 0.0735, 0.6266, 0.7284], ["O", 0.7484, 0.8618, 0.7609], ["O", 0.2097, 0.9517, 0.2511], ["O", 0.5248, 0.5003, 0.322], ["O", 0.8482, 0.5223, 0.4642], ["O", 0.4244, 0.1536, 0.3176], ["O", 0.6604, 0.2815, 0.7572], ["O", 0.6312, 0.2511, 0.5648], ["Hf", 0.7894, 0.2148, 0.6119], ["Hf", 0.7229, 0.9045, 0.6742], ["Hf", 0.4526, 0.0687, 0.5982], ["O", 0.5094, 0.3971, 0.5219], ["H", 0.8639, 0.3071, 0.2579], ["H", 0.1174, 0.8926, 0.2397], ["H", 0.2288, 0.6305, 0.2789], ["H", 0.2695, 0.8556, 0.263], ["H", 0.999, 0.2726, 0.8803], ["H", 0.1259, 0.5032, 0.8259], ["H", 0.1619, 0.6871, 0.8474], ["H", 0.8616, 0.5818, 0.918]]}, "structure_after_r2scan": {"lattice_angstrom": [[11.424, 0.0, 0.0], [-5.712, 9.894, 0.0], [0.0, 0.0, 23.562]], "sites_fractional": [["W", 0.0942, 0.6649, 0.0798], ["Se", 0.7613, 0.3327, 0.0098], ["Se", 0.7614, 0.3324, 0.1506], ["W", 0.2617, 0.9996, 0.08], ["Se", 0.9288, 0.6678, 0.0096], ["Se", 0.929, 0.6669, 0.1512], ["W", 0.0948, 0.1665, 0.0798], ["Se", 0.7614, 0.8329, 0.0093], ["Se", 0.7611, 0.8327, 0.1513], ["W", 0.2611, 0.4989, 0.0798], ["Se", 0.9276, 0.1657, 0.0092], ["Se", 0.9284, 0.1663, 0.1511], ["W", 0.4286, 0.8324, 0.0797], ["Se", 0.0945, 0.4989, 0.0086], ["Se", 0.0948, 0.4989, 0.1511], ["W", 0.4284, 0.3328, 0.08], ["Se", 0.0948, 0.9996, 0.0089], ["Se", 0.0948, 0.0, 0.1506], ["W", 0.5947, 0.6657, 0.0802], ["Se", 0.2618, 0.3325, 0.0089], ["Se", 0.2615, 0.3328, 0.1509], ["W", 0.761, 0.9995, 0.0803], ["Se", 0.4282, 0.6654, 0.009], ["Se", 0.4278, 0.6655, 0.1509], ["W", 0.5937, 0.165, 0.08], ["Se", 0.2611, 0.8323, 0.0089], ["Se", 0.2612, 0.8309, 0.1499], ["W", 0.7619, 0.5006, 0.0803], ["Se", 0.4279, 0.166, 0.009], ["Se", 0.4285, 0.1665, 0.1508], ["W", 0.9281, 0.8333, 0.0803], ["Se", 0.595, 0.4995, 0.0092], ["Se", 0.5944, 0.4992, 0.1512], ["W", 0.9288, 0.3327, 0.08], ["Se", 0.5949, 0.9992, 0.0089], ["Se", 0.5939, 0.9988, 0.1512], ["O", 0.4165, 0.4575, 0.5859], ["Hf", 0.1635, 0.2146, 0.8067], ["Hf", 0.9713, 0.9356, 0.3593], ["O", 0.4158, 0.6851, 0.5036], ["O", 0.0269, 0.283, 0.47], ["O", 0.7927, 0.2058, 0.5013], ["O", 0.9508, 0.7663, 0.7858], ["O", 0.1929, 0.836, 0.4909], ["O", 0.2751, 0.3692, 0.5021], ["O", 0.7731, 0.7137, 0.6735], ["Hf", 0.0452, 0.4546, 0.3443], ["O", 0.8132, 0.5384, 0.8892], ["Hf", 0.5218, 0.3696, 0.3695], ["O", 0.0801, 0.0532, 0.297], ["O", 0.6692, 0.4353, 0.6512], ["Hf", 0.904, 0.5724, 0.8182], ["Hf", 0.2575, 0.0782, 0.6739], ["O", 0.731, 0.5475, 0.7684], ["O", 0.8448, 0.1047, 0.6916], ["Hf", 0.4004, 0.5546, 0.6513], ["Hf", 0.058, 0.5181, 0.6407], ["Hf", 0.6664, 0.7136, 0.3641], ["O", 0.3176, 0.2076, 0.4109], ["O", 0.1567, 0.8986, 0.7113], ["Hf", 0.3591, 0.5043, 0.3272], ["O", 0.4715, 0.4925, 0.7137], ["O", 0.3502, 0.9088, 0.7761], ["Hf", 0.8513, 0.1081, 0.4398], ["O", 0.1617, 0.1543, 0.7201], ["Hf", 0.9652, 0.4255, 0.4875], ["Hf", 0.6036, 0.8438, 0.5442], ["Hf", 0.4692, 0.5296, 0.4946], ["O", 0.6541, 0.7079, 0.5106], ["O", 0.2321, 0.573, 0.2971], ["O", 0.5154, 0.9648, 0.5332], ["O", 0.7778, 0.918, 0.3798], ["Hf", 0.2721, 0.1165, 0.3167], ["Hf", 0.3184, 0.2487, 0.5509], ["O", 0.3468, 0.3226, 0.3126], ["Hf", 0.8177, 0.6807, 0.4945], ["O", 0.8764, 0.3297, 0.2918], ["O", 0.1157, 0.606, 0.5301], ["Hf", 0.8508, 0.2507, 0.7577], ["Hf", 0.2363, 0.0139, 0.456], ["O", 0.7421, 0.5496, 0.5612], ["Hf", 0.1577, 0.8883, 0.7958], ["O", 0.6909, 0.0696, 0.7922], ["Hf", 0.3856, 0.5724, 0.7906], ["Hf", 0.1836, 0.2835, 0.4281], ["O", 0.9295, 0.7882, 0.4256], ["O", 0.6244, 0.0654, 0.3058], ["O", 0.2409, 0.9711, 0.5944], ["O", 0.1825, 0.0534, 0.8265], ["O", 0.8213, 0.9769, 0.5035], ["O", 0.9204, 0.4123, 0.8065], ["O", 0.0585, 0.2039, 0.8745], ["O", 0.7204, 0.4346, 0.3407], ["Al", 0.8034, 0.7252, 0.7477], ["Al", 0.6064, 0.3781, 0.5773], ["O", 0.8349, 0.741, 0.3257], ["O", 0.5731, 0.9041, 0.7145], ["Hf", 0.1163, 0.778, 0.5722], ["Hf", 0.4982, 0.9011, 0.3482], ["O", 0.3576, 0.6492, 0.7171], ["Hf", 0.5976, 0.1481, 0.4788], ["O", 0.9234, 0.401, 0.5725], ["Hf", 0.279, 0.7732, 0.7065], ["O", 0.3889, 0.9696, 0.6692], ["O", 0.6232, 0.1352, 0.6523], ["Hf", 0.8676, 0.6044, 0.3758], ["Hf", 0.5358, 0.0679, 0.7328], ["Hf", 0.0544, 0.2196, 0.6728], ["O", 0.7182, 0.9917, 0.5981], ["O", 0.1495, 0.0957, 0.5041], ["O", 0.6554, 0.0664, 0.4131], ["O", 0.4373, 0.228, 0.6118], ["O", 0.0416, 0.2703, 0.7584], ["O", 0.4004, 0.4861, 0.4108], ["O", 0.5566, 0.7401, 0.6184], ["O", 0.5304, 0.7421, 0.8195], ["O", 0.4997, 0.7258, 0.3423], ["O", 0.1326, 0.543, 0.4256], ["O", 0.0197, 0.6119, 0.3394], ["Hf", 0.2645, 0.7077, 0.4675], ["Hf", 0.98, 0.029, 0.5622], ["O", 0.9707, 0.1926, 0.5899], ["O", 0.346, 0.8259, 0.2948], ["O", 0.9682, 0.6404, 0.6251], ["O", 0.2252, 0.566, 0.8258], ["O", 0.1053, 0.7109, 0.8425], ["O", 0.9602, 0.8204, 0.5464], ["Al", 0.8018, 0.6053, 0.6309], ["O", 0.0187, 0.1008, 0.4079], ["O", 0.8832, 0.3178, 0.3962], ["O", 0.3346, 0.3828, 0.8128], ["O", 0.6093, 0.277, 0.4226], ["O", 0.9101, 0.3402, 0.6761], ["O", 0.1847, 0.431, 0.6502], ["Hf", 0.5799, 0.3813, 0.7258], ["O", 0.169, 0.9626, 0.3758], ["O", 0.9316, 0.9643, 0.6391], ["O", 0.232, 0.7191, 0.6232], ["Hf", 0.6963, 0.2362, 0.3473], ["O", 0.1765, 0.1679, 0.6134], ["O", 0.3798, 0.8659, 0.4166], ["O", 0.4013, 0.111, 0.5053], ["O", 0.6657, 0.5812, 0.4228], ["Al", 0.6369, 0.8915, 0.783], ["O", 0.4233, 0.1846, 0.7261], ["O", 0.1633, 0.3675, 0.3571], ["O", 0.0971, 0.6153, 0.7174], ["O", 0.7602, 0.8533, 0.7559], ["O", 0.2816, 0.9987, 0.2563], ["O", 0.5555, 0.5419, 0.3188], ["O", 0.878, 0.5431, 0.4594], ["O", 0.4895, 0.2015, 0.3284], ["O", 0.6737, 0.2735, 0.7488], ["O", 0.6398, 0.2438, 0.5593], ["Hf", 0.8007, 0.2088, 0.6049], ["Hf", 0.7381, 0.8984, 0.6697], ["Hf", 0.4632, 0.0618, 0.594], ["O", 0.5136, 0.3804, 0.5143], ["H", 0.8602, 0.3375, 0.252], ["H", 0.1963, 0.947, 0.2368], ["H", 0.2701, 0.6757, 0.2913], ["H", 0.3173, 0.8856, 0.2761], ["H", 0.0269, 0.2586, 0.8924], ["H", 0.135, 0.4933, 0.8162], ["H", 0.1659, 0.6712, 0.8415], ["H", 0.7949, 0.4706, 0.9177]]}, "definitions": "The barrier for holes is the channel's valence edge less the insulator's, and that for electrons is the insulator's conduction edge less the channel's. By our own rule, the glass's valence edge passes over one filled level for every 20 anions, which in oxides usually puts it 0.2 to 0.7 eV under the highest, and with nitrogen can put it further. Its conduction edge passes over up to as many empty levels that are spread over fewer than ten atoms.", "run_times": ["r²SCAN and HSE06 on the channel in our DFT code, 2 runs (3 to 12 atoms): 24 to 45 s each on 16 vCPUs (AMD EPYC, Intel Xeon).", "melt, quench and vibrations of the glass with PET-MAD, 6 runs (103 atoms): 2,058 to 2,235 s each on 4 vCPUs (AMD EPYC).", "r²SCAN relaxation of the glass in our DFT code, 6 runs (103 atoms): 117 to 565 s each on 16 vCPUs (AMD EPYC, Intel Xeon).", "levels of the glass in our DFT code, once with HSE06 and twice with dielectric-dependent PBE0, 6 runs (103 atoms): 446 to 1,844 s each on 16 vCPUs (AMD EPYC, Intel Xeon).", "melt and quench of the film with PET-MAD, 16 runs (130 atoms): 1,021 to 3,167 s each on 4 vCPUs (AMD EPYC, Intel Xeon).", "relaxation of the sheet on the film with PET-MAD and D3, 16 runs (166 atoms): 396 to 770 s each on 4 vCPUs (AMD EPYC, Intel Xeon).", "r²SCAN+rVV10 relaxation of the stack in our DFT code, 16 runs (166 atoms): 118 to 363 s each on 16 vCPUs (AMD EPYC, Intel Xeon)."]}